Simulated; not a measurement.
{"formula": "Ac2Zr2O7", "space_group": "Fd-3m", "property": "band gap", "method": {"name": "HSE06, without phonons or spin–orbit coupling, but for the values that name the coupling", "program": "dft", "known_error": "In our tests on crystals other than halides to which it gave 4 to 6 eV, HSE06 missed 14 measured band gaps by 0.4 eV on average, nearly always too narrow, and 28 edges of absorption by as much, either way."}, "notes": ["The change that spin–orbit coupling makes to the gap is from HSE06 made self-consistent with it."], "values": {"band_gap_eV": 5.74, "gap_type": "direct", "valence_top_at": "Γ", "conduction_bottom_at": "Γ", "least_direct_gap_eV": 5.74, "band_gap_with_spin_orbit_eV": 5.56, "least_direct_gap_with_spin_orbit_eV": 5.56}, "structure": {"origin_choice": 2, "cell": {"a": 11.01}, "sites": [["Ac", "16c", 0, 0, 0], ["Zr", "16d", 0.5, 0.5, 0.5], ["O", "8a", 0.125, 0.125, 0.125], ["O", "48f", 0.4228, 0.125, 0.125]], "relaxed_in": "r²SCAN", "starting_structure": "a calculated one from the Alexandria database"}, "ground_state": {"method": "r²SCAN", "program": "dft", "energy_above_hull_meV_per_atom": 0, "band_gap_eV": 4.75, "band_gap_with_spin_orbit_eV": 4.63, "magnetic_order": "none"}, "run_times": {"this_property": ["HSE06 single point with band energies (22 atoms, 16 k-points, bands at 2 k-points): 44 s on 32 vCPUs (Intel Xeon).", "HSE06 single point (22 atoms, 16 k-points): 12 s on 16 vCPUs (Intel Xeon).", "HSE06+SOC single point (22 atoms, 16 k-points): 4.0 min on 32 vCPUs (Intel Xeon).", "Together these used 2.6 vCPU-hours."]}}